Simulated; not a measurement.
{"formula": "PaSeSBr", "space_group": "P3m1", "property": "refractive index and optical absorption", "method": {"name": "r²SCAN+rVV10 by independent particles, moved to HSE06's gap, without excitons, local fields, phonons or spin–orbit coupling", "program": "dft", "known_error": "In our tests on 54 crystals with direct gaps over 1.2 eV, it missed the refractive index measured below the gap by 3% on average, while Abbe numbers were about a quarter too high, and absorption near the edge was often only half the measured."}, "notes": ["Local fields would lower the index and the absorption most for light polarised perpendicular to its layers. In our tests on four layered semiconductors, that index less the one within the layers was 0.2 to 0.6 too high, so a large birefringence may be half the real one, and a small one many times too small or of the wrong sign. If p, d or f levels of Pa form a band edge, spin–orbit coupling mixes them, which can brighten a weak or forbidden transition, though not one that parity forbids. r²SCAN+rVV10 misplaces the f levels of Pa, so the transitions from or to them are unreliable.", "The onsets share the error of HSE06's gap. In our three tests on gaps that end in an empty f level, HSE06 without spin–orbit coupling lay 0 to 1.1 eV above the measured optical gap.", "The remaining notes are on the crystal's structure and ground state.", "Few compounds of Pa have been made, so a missing competing phase is likelier than usual.", "The gap in r²SCAN+rVV10 is typically 20 to 30% too narrow, by our tests.", "With spin–orbit coupling a gap in r²SCAN+rVV10 is usually too narrow, so it needn't be nearer the real one than the gap without."], "caution": "Some of these results are doubtful; see the notes after them.", "values": {"refractive_index_at_long_wavelengths": 2.79, "electronic_permittivity": 7.77, "refractive_index_at_589_nm": 3.61, "refractive_index_at_589_nm_by_polarisation": {"across c": 3.81, "along c": 3.18}, "birefringence_at_long_wavelengths": 0.28, "birefringence_at_589_nm": 0.625, "abbe_number": null, "onset_of_direct_absorption_at_1_per_μm_eV": 2.19, "onset_above_band_gap_eV": 0.06, "onset_of_direct_absorption_at_10_per_μm_eV": 2.24, "direct_absorption_at_589_nm_per_μm": 0, "efficiency_of_an_ideal_solar_cell_0.5_μm_thick_by_direct_absorption_percent": 18.1}, "structure": {"cell": {"a": 4.428, "c": 6.871}, "sites": [["Pa", "1a", 0, 0, 0], ["Se", "1b", "1/3", "2/3", 0.2014], ["S", "1c", "2/3", "1/3", 0.8991], ["Br", "1a", 0, 0, 0.5997]], "relaxed_in": "r²SCAN+rVV10", "starting_structure": "a calculated one from the Alexandria database"}, "ground_state": {"method": "r²SCAN+rVV10", "program": "dft", "energy_above_hull_meV_per_atom": 104, "magnetic_order": "none"}, "notes_on_the_results": {"notes": ["Every transition is moved up by 0.71 eV, which makes the least direct gap 2.19 eV, as in HSE06. The band gap in HSE06 is 2.13 eV, and without phonons nothing is absorbed between the two.", "The transition across r²SCAN+rVV10's least direct gap, at L, is weak: its Kane energy 2|p|²/m is 0.23 eV, as a mean over polarisations (0.26 across c and 0.15 along c). No transition at that point up to 3.0 eV higher has a mean Kane energy of 1 eV. But absorption is strong just above that gap, so the transition across the least direct gap doesn't describe the edge.", "Up to 9 eV, the mean ε₂, smoothed by 0.1 eV, has 5 peaks, of which the lowest in energy and the most prominent are 10 at 3.2 eV, 5.4 at 5.2 eV, 5.9 at 6.1 eV and 5.9 at 8.5 eV.", "The mean index rises by 0.3769 from 656 to 486 nm, for an Abbe number of 7.0, which doesn't count, since the crystal absorbs at or near those wavelengths.", "Sunlight (AM1.5G) offers 11.9 mA/cm² above the band gap of 2.13 eV, of which a film 500 nm thick on a mirror, with no reflection at its front, absorbs 10.7 by direct transitions. With only the radiative loss of a perfect absorber with that gap, a film's efficiency would be 18.1%.", "Spin–orbit coupling, which is left out, narrows the least direct gap by 0.18 eV, and may move the onsets by as much. The absorption at 589 nm could then be much stronger."]}, "run_times": {"this_property": ["HSE06 single point with band energies (4 atoms, 144 k-points, bands at 3 k-points): 26 s on 16 vCPUs (Intel Xeon).", "r²SCAN+rVV10 single point with independent-particle optics (4 atoms, 196 k-points, 55 bands, k·p interpolation between the k-points): 36 s on 4 vCPUs (Intel Xeon).", "r²SCAN+rVV10 single point with independent-particle optics (4 atoms, 196 k-points, 1 k-point for the optics, 20 empty bands): 27 s on 4 vCPUs (Intel Xeon).", "Together these used 11 vCPU-minutes."]}}